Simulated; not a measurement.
{"formula": "Hf2ZrNiPd3As4", "space_group": "Pm", "property": "Bader charges", "method": {"name": "r²SCAN, with Bader's analysis of the density", "program": "our DFT code", "known_error": "In our tests on over 100 crystals, our DFT code's and VASP's mean charges of an element differed by 0.01 e in the median, and by about 0.3 e at most, in perchlorates, where our DFT code's match a calculation with all the electrons."}, "notes": ["Sites are numbered by element in the order of the structure's list, and are given only where an element's atoms differ by 0.05 e or more.", "A Bader charge is not an oxidation state: in a salt it's usually smaller, and in an alloy it also counts how the atoms share the space.", "Our own script averages the atoms' charges, and gives any maximum of the density on a bond between two like atoms of a non-metal or metalloid to those atoms.", "Electrons between the atoms, as in an electride, count as an atom's unless the density has a maximum there.", "The values leave out spin–orbit coupling."], "structure": {"cell": {"a": 6.564, "b": 3.862, "c": 7.637, "beta": 91.63}, "sites": [["Hf", "1a", 0, 0, 0], ["Hf", "1b", 0.0712, 0.5, 0.3733], ["Zr", "1a", 0.505, 0, 0.8732], ["Ni", "1b", 0.6987, 0.5, 0.1267], ["Pd", "1a", 0.3941, 0, 0.2531], ["Pd", "1a", 0.9018, 0, 0.6164], ["Pd", "1b", 0.1738, 0.5, 0.7461], ["As", "1a", 0.313, 0, 0.5639], ["As", "1a", 0.7837, 0, 0.2978], ["As", "1b", 0.2962, 0.5, 0.063], ["As", "1b", 0.7783, 0.5, 0.8164]], "relaxed_in": "r²SCAN", "starting_structure": "a calculated one from the Open Quantum Materials Database"}, "values": {"mean_charges_e": {"Hf": 1.73, "Zr": 1.64, "Ni": -0.18, "Pd": -0.46, "As": -0.89}, "charges_of_unlike_sites_e": {"Hf1": 1.67, "Hf2": 1.78, "Pd1": -0.43, "Pd2": -0.4, "Pd3": -0.54, "As1": -0.6, "As2": -0.91, "As3": -1.06, "As4": -1.0}, "mean_basin_volumes_Å3": {"Hf": 13.8, "Zr": 13.8, "Ni": 13.6, "Pd": 18.3, "As": 20.9}}, "ground_state": {"method": "r²SCAN", "program": "our DFT code", "energy_above_hull_meV_per_atom": 19, "magnetic_order": "none"}, "run_times": {"this_property": ["Our DFT code, r²SCAN single point with Bader charges (11 atoms, 448 k-points): 54 s on 16 vCPUs (Intel Xeon)."]}}